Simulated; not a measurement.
{"step": "Al(CH3)Cl* → AlCl* + CH3*", "covered_by": "C*, 13 in the cell, or 9.3 a nm²", "face": "Al₃Ta(110)", "about": "Part of a network of reactions for the thermal atomic layer deposition of Al3Ta on itself. The slab was cut from the crystal at rev-vdW-DF2's lattice (a = 3.846, c = 8.550 Å), and is 8.1 Å thick, with its lowest 57% of atoms held and Al outermost. In rev-vdW-DF2 it had the lowest surface energy of 23 endings of 9 low-index faces that aren't polar, each in its smallest cell, at chemical potentials midway between those of the film's equilibria with its two neighbouring solids. In rev-vdW-DF2's tests of this slab with Cl, CO and an adatom, a finer k-mesh than the energies' moved an energy of adsorption by up to 0.01 eV (0.7%), a wider cell (where the site was the same) by 0.01 eV (0.6%), and more held layers by 0.04 eV (2.3%), where the percentages are of those energies' mean size.", "method": "Plane-wave PAW DFT in our DFT code. rev-vdW-DF2 made the structures and vibrations, from starts that learned potentials proposed, and r²SCAN+rVV10, optB88-vdW and RPBE are single points on those structures. optB88-vdW is close kin to rev-vdW-DF2, so their agreement shows little. RPBE has no dispersion, so it binds large fragments too weakly, to the slab and to each other. A star marks what is adsorbed. Energies are electronic, with no zero-point energy unless they say so. PET-MAD ran with D3 dispersion. The slab is Al66Ta18, with its lowest 48 atoms held, in a cell of 1.40 nm² by 25 Å, with a dipole correction. Its k-mesh is 2×2 shifted for structures and 3×3 for energies, which are extrapolated from a Gaussian smearing of 0.2 eV. Each energy had a search for lower electronic states. rev-vdW-DF2's also tested for a magnet, and the other methods have spin only where it found one. In a bond or a structure the slab's atoms are marked (s) and the layer's (l), and z is from the slab's highest atom under the layer alone. Atoms count as bonded within 1.22 times the sum of their covalent radii plus 0.1 Å, and hollows of different stacking aren't told apart. Wavenumbers are with the slab held still, so by the reduced mass the stretch of a bond to one of its atoms is too low, by up to about half where that atom is much the lighter. The layer is held still too, so the stretch of a heavy atom's bond to one of its light atoms can be several times too low. The layer's copies are spectators, and whatever the equation names is added to them. Every structure has that same count, which stay whole on the slab but are arranged anew, and its energy is taken against the layer alone, as its own search arranged it, which needn't be the lowest way. What is added can squeeze the spectators into the rest of a small cell, which can cost more than on a wide face at this coverage. Only a metal atom that is added, bare or in a complex, may bond to spectators, and not if one of its ligands is their like. Any other bond to one counts as another species, and so as another step. Whether such a layer would form, or last at a process's temperature, isn't tested here. Each reactant and product is at its lowest found, in a cell of its own with the whole layer.", "the_layer_alone_in_rev-vdW-DF2": {"copies_by_their_bonds": {"C to 4 Al and 1 Ta": 7, "C to 3 Al and 1 Ta": 4, "C to 5 Al and 2 Ta": 1, "C to 4 Al and 2 Ta": 1}, "copies_under_a_slab_atom": 6, "it_rebuilds_the_face": "It moves atoms of the slab by up to about 1.7 Å."}, "search": "The learned potential PET-MAD began 18 scans and 40 guesses with the bonds half made, tried tops in 64 further arrangements of the spectators, and refined the lowest. A further search put DFT's top on the clean face among the spectators. DFT tried only the lowest few paths, and a lower one may exist. Moves between sites, of the spectators too, are taken to be faster than the step.", "known_errors": ["Against 15 barriers of small molecules on Ru, Rh, Ir and NiAl, derived from measurements (three are those of functionals that match molecular beams, one of them RPBE), the mean absolute error was 0.41 eV (46% of the mean size) in rev-vdW-DF2, 0.50 (55%) in r²SCAN+rVV10, 0.35 (39%) in optB88-vdW and 0.16 (18%) in RPBE. On average rev-vdW-DF2 put the 7 from the gas 0.56 eV (77%) too low, the 5 splittings on the surface 0.29 eV (31%) too low and the 3 recombinations 0.28 eV (22%) too high. In rev-vdW-DF2, 29 differences between them of over 0.2 eV (0.87 on average) were 58% off, and 86% had the right sign. So rev-vdW-DF2 missed our pass mark (0.2 eV and 25%, with differences under 50% off and 85% right in sign). RPBE met it. Trends between faces are barely tested. No measured case had a halogen, a precursor or a large ligand, or was on Mo or a silicide.", "In all 26 whole reactions that were checked against tabulated enthalpies (of metal halides, carbonyls and RuO₄), all four methods put the way from the gaseous precursor to the film too far uphill, by a mean 1.6 to 1.9 eV a molecule (47% to 57% of the mean size). Their spread doesn't show this error, and how it's shared among the steps is unknown.", "That check is of clean faces. Among spectators only two values were checked, water's binding among O on Ru and CO's barrier to burning among O on Rh (with 0.44 of a layer, against the measured 0.5), and the mean absolute error was 0.18 eV (20% of the mean size) in rev-vdW-DF2, 0.33 (37%) in r²SCAN+rVV10, 0.18 (21%) in optB88-vdW and 0.27 (30%) in RPBE. These are too few for a pass.", "A lower arrangement may exist. A fragment that is no step's reactant has seldom had such a start.", "Of 161 random states and tops on covered faces, a search twice as long from another seed found one lower by over 0.1 eV for 29 (18%), by 1.12 eV at most, and only a higher one for 25. It found one for 1 of the 2 that had none.", "In 14 random cases with no spin in the narrower cells, VASP's r²SCAN+rVV10 gave the saddles' heights over their two ends within 0.008 eV of this program's on average (1.0% of their mean size), and 0.04 eV at worst."], "outcome": "On the lowest proposed path DFT couldn't converge this step's saddle, so the barrier is only an estimate, which may be too high or too low. The top is no stationary point: DFT relaxed it with its reacting coordinates held where PET-MAD's path was highest, and with springs on any other bond within the adsorbate that was about to part. Its distances from the slab were held too, as a first relaxation slid away from that point or was otherwise unsound. ", "top_above_the_reactants_eV": {"clean": {"rev-vdW-DF2": 0.75, "r²SCAN+rVV10": 0.8, "optB88-vdW": 0.74, "RPBE": 0.64}}, "in_rev-vdW-DF2": {"apart": {"Al(CH3)Cl*": "Al to 1 Ta; Cl to 1 Al; Al to a spectator's C (×2)", "CH3*": "C to 1 Al"}, "at_the_top": {"bonds_to_the_slab_Å": {"Al1–Al(s)": [2.62, 2.71, 2.85], "C2–Al(s)": [2.16], "Cl6–Al(s)": [2.58]}, "own_bonds_Å": {"Al1–C2": 2.24, "C2–H3": 1.11, "C2–H4": 1.1, "C2–H5": 1.12, "Al1–Cl6": 2.37}, "bader_charge_e": "not given, as its basins were doubtful", "work_function_eV": {"the_layer_alone": 3.86, "with_it": 3.75}, "wavenumbers_cm-1": "56 88 107 115 142 168 234 342 391 411 466 620 1214 1361 1398 2826 2901 2998", "to_the_nearest_spectators_Å": ["Al1–C(l) 1.95", "Al1–C(l) 1.98", "H5–C(l) 3.17"]}}, "doubts": ["Some of these results are doubtful; see the notes after them."], "notes_on_the_results": {"doubts": ["Al(CH3)Cl*, with the layer, moves an atom of the slab by about 1.84 Å, so it doesn't simply lie on the face as that was cut.", "In rev-vdW-DF2 2 of 5 starts of Al(CH3)Cl* didn't stay as they were. The lowest of those became Al(CH3)* + Cl*, 0.91 eV below the given state, which may be short-lived.", "The top, with the layer, moves an atom of the slab by about 1.68 Å, so it doesn't simply lie on the face as that was cut."]}, "run_times": ["a search for a fragment's layers with the learned potential PET-MAD (102 atoms): 2,537 s on 16 vCPUs (AMD EPYC).", "anneals by molecular dynamics, and relaxations with a learned potential, and not DFT (97 atoms): 112 s on one shared H100.", "relaxations with a learned potential, and not DFT (97 atoms): 2 s on one shared H100.", "rev-vdW-DF2 relaxation of a slab in our DFT code, 5 runs (97 atoms): 92 to 288 s each on 16 vCPUs (AMD EPYC, Intel Xeon).", "rev-vdW-DF2 single point on a slab in our DFT code, with a search for lower electronic states, 4 runs (97 to 103 atoms): 45 to 488 s each on 16 vCPUs (AMD EPYC, Intel Xeon).", "a search for a fragment's poses with the learned potential PET-MAD (90 atoms): 545 s on 16 vCPUs (Intel Xeon).", "a search for a step's saddles with the learned potential PET-MAD, 3 runs (90 to 103 atoms): 862 to 2,163 s each on 16 vCPUs (AMD EPYC).", "a search for a fragment's poses among spectators with the learned potential PET-MAD (103 atoms): 1,178 s on 16 vCPUs (AMD EPYC).", "rev-vdW-DF2 search for a saddle and its ends in our DFT code, with the learned potential PET-MAD choosing the steps (103 atoms): 812 s on 16 vCPUs (AMD EPYC).", "r²SCAN+rVV10 single point on a slab in our DFT code, with a search for lower electronic states, 2 runs (97 to 103 atoms): 140 to 309 s each on 16 vCPUs (AMD EPYC, Intel Xeon).", "optB88-vdW single point on a slab in our DFT code, with a search for lower electronic states, 2 runs (97 to 103 atoms): 51 to 169 s each on 16 vCPUs (Intel Xeon).", "RPBE single point on a slab in our DFT code, with a search for lower electronic states, 2 runs (97 to 103 atoms): 43 to 116 s each on 16 vCPUs (AMD EPYC, Intel Xeon).", "rev-vdW-DF2 relaxation of a held top in our DFT code, with the learned potential PET-MAD choosing the steps (103 atoms): 100 s on 16 vCPUs (AMD EPYC).", "rev-vdW-DF2 force constants of an adsorbate by finite differences in our DFT code (103 atoms): 1,337 s on 16 vCPUs (Intel Xeon)."]}